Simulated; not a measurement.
{"formula": "LaGa2Al", "space_group": "Ama2", "property": "electric field gradients and quadrupole couplings", "method": {"name": "r²SCAN", "program": "dft", "known_error": "In our tests on 74 crystals, 83 quadrupole couplings of various elements lay typically 10% from the measured ones, and within 25% four times in five, though small ones can be far off."}, "notes": ["The gradients are for atoms at rest. Vzz is the tensor's principal value of largest size. A coupling is the size of eQVzz/h, for the isotope's tabulated quadrupole moment Q (Stone, IAEA, INDC(NDS)-0833, 2021). A site's number counts its element's sites in the structure's order."], "caution": "Some of these results are doubtful; see the notes after them.", "structure": {"cell": {"a": 4.523, "b": 11.584, "c": 6.679}, "sites": [["La", "4b", 0.25, 0.1668, 0], ["Ga", "4b", 0.25, 0.1395, 0.4995], ["Ga", "4b", 0.25, 0.4327, 0.208], ["Al", "4b", 0.25, 0.4336, 0.8019]], "relaxed_in": "r²SCAN", "starting_structure": "a calculated one from the Open Quantum Materials Database"}, "values": {"sites": {"La": {"Vzz_1e21_V_per_m2": -1.88, "asymmetry": 0.56, "isotope": "139La", "quadrupole_coupling_size_MHz": 9.34, "highest_NQR_line_MHz": 1.94}, "Ga1": {"Vzz_1e21_V_per_m2": -1.79, "asymmetry": 0.06, "isotope": "69Ga", "quadrupole_coupling_size_MHz": 7.39, "highest_NQR_line_MHz": 3.7}, "Ga2": {"Vzz_1e21_V_per_m2": -2.11, "asymmetry": 0.57, "isotope": "69Ga", "quadrupole_coupling_size_MHz": 8.74, "highest_NQR_line_MHz": 4.6}, "Al": {"Vzz_1e21_V_per_m2": -0.2, "asymmetry": 0.86, "Vzz_axis": "at 21° to its shortest bond (to Ga)", "isotope": "27Al", "quadrupole_coupling_size_MHz": 0.7, "highest_NQR_line_MHz": 0.189}}}, "ground_state": {"method": "r²SCAN", "program": "dft", "energy_above_hull_meV_per_atom": 68, "magnetic_order": "none"}, "notes_on_the_results": {"notes": ["At Al, a coarser mesh of k-points changes the gradient by 12%.", "By Löwdin's projections, Al's p orbital along the axis of Vzz holds 0.71 electrons, and the two across it 0.68 each on average. These counts move charge from anions to cations, so they compare only between sites with like neighbours, and to about 0.03 electron. In our tests an imbalance of under 0.2 electron followed the gradient poorly.", "At La, Ga1 and Ga2, a coarser mesh of k-points may change the gradient by up to a quarter, or by 0.04 × 10²¹ V/m² where it is small.", "Where the asymmetry is near 1, Vzz's sign and axis say little.", "The remaining notes are on the crystal's structure and ground state.", "The crystal lies 68 meV per atom above another structure of this formula, one built by analogy with a form of LaZn₂Al, in space group C2/m."]}, "run_times": {"this_property": ["r²SCAN single point with electric field gradients, 2 runs (8 atoms): 26 s (1,080 k-points) and 41 s (2,304 k-points) on 16 vCPUs (Intel Xeon).", "r²SCAN single point (8 atoms, 480 k-points): 61 s on 4 vCPUs (Intel Xeon).", "Together these used 22 vCPU-minutes."]}}